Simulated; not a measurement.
{"formula": "CaAgCoCl5", "space_group": "C2/c", "property": "Bader charges", "method": {"name": "r²SCAN+U+rVV10 (U = 2.3 eV on Co), with Bader's analysis of the density", "program": "our DFT code", "known_error": "In our tests on over 100 crystals, our DFT code's and VASP's mean charges of an element differed by 0.01 e in the median, and by about 0.3 e at most, in perchlorates, where our DFT code's match a calculation with all the electrons."}, "notes": ["Sites are numbered by element in the order of the structure's list, and are given only where an element's atoms differ by 0.05 e or more.", "A Bader charge is not an oxidation state: in a salt it's usually smaller, and in an alloy it also counts how the atoms share the space.", "Our own script averages the atoms' charges, and gives any maximum of the density on a bond between two like atoms of a non-metal or metalloid to those atoms.", "The remaining notes are on the crystal's structure and ground state.", "In our tests on five chlorides and bromides, the gap in r²SCAN with a U was up to 1.5 eV too narrow.", "r²SCAN+U+rVV10 can choose the wrong magnetic order, or give one to a crystal that really has none."], "caution": "The crystal's structure or ground state is in some doubt; see the notes after the results.", "structure": {"cell": {"a": 8.772, "b": 10.91, "c": 9.489, "beta": 114.97}, "sites": [["Ag", "4e", 0, 0.3507, 0.25], ["Ca", "4a", 0, 0, 0], ["Co", "4e", 0, 0.6711, 0.25], ["Cl", "4e", 0, 0.1151, 0.25], ["Cl", "8f", 0.1442, 0.2078, 0.6559], ["Cl", "8f", 0.1655, 0.4592, 0.9418]], "relaxed_in": "r²SCAN+U+rVV10 (U = 2.3 eV on Co)", "starting_structure": "a calculated one from the Alexandria database"}, "values": {"mean_charges_e": {"Ag": 0.65, "Ca": 1.61, "Co": 1.23, "Cl": -0.7}, "charges_of_unlike_sites_e": {"Cl1": -0.74, "Cl2": -0.7, "Cl3": -0.68}, "mean_basin_volumes_Å3": {"Ag": 22.9, "Ca": 13.3, "Co": 12.9, "Cl": 31.3}}, "ground_state": {"method": "r²SCAN+U+rVV10", "program": "our DFT code", "energy_above_hull_meV_per_atom": 81, "magnetic_order": "antiferromagnetic", "kind_of_order_is_decided_in_this_method": false}, "notes_on_the_results": {"notes": ["The remaining notes are on the crystal's structure and ground state.", "The magnetic order is undecided, since the lowest states are too close to rank with confidence.", "The gap depends on the order: in r²SCAN+U+rVV10 and on the same k-points, another state, with a net moment of 3.0 μB per formula unit, has a gap that is 0.06 eV narrower."]}, "run_times": {"this_property": ["Our DFT code, r²SCAN+U+rVV10 single point with Bader charges (32 atoms, 48 k-points, spin-polarised): 2.7 min on 16 vCPUs (Intel Xeon)."]}}